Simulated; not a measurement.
{"formula": "Ag3I2Cl", "space_group": "P3m1", "property": "band gap", "method": {"name": "HSE06, without phonons or spin–orbit coupling, but for the values that name the coupling", "program": "dft", "known_error": "In our tests on 80 compounds of Cu or Ag, HSE06 missed the measured gap by 0.35 eV on average, and was usually too narrow."}, "notes": ["The change that spin–orbit coupling makes to the gap is from HSE06 made self-consistent with it."], "caution": "The crystal's structure or ground state is in some doubt; see the notes after the results.", "values": {"band_gap_eV": 2.16, "gap_type": "direct", "valence_top_at": "Γ", "conduction_bottom_at": "Γ", "least_direct_gap_eV": 2.16, "band_gap_with_spin_orbit_eV": 1.88, "least_direct_gap_with_spin_orbit_eV": 1.88}, "structure": {"cell": {"a": 4.496, "c": 10.816}, "sites": [["Ag", "1a", 0, 0, 0], ["Ag", "1b", "1/3", "2/3", 0.3615], ["Ag", "1c", "2/3", "1/3", 0.6462], ["I", "1a", 0, 0, 0.741], ["I", "1b", "1/3", "2/3", 0.0991], ["Cl", "1c", "2/3", "1/3", 0.4083]], "relaxed_in": "r²SCAN+rVV10", "starting_structure": "a calculated one from the Alexandria database"}, "ground_state": {"method": "r²SCAN+rVV10", "program": "dft", "energy_above_hull_meV_per_atom": 59, "band_gap_eV": 1.34, "band_gap_with_spin_orbit_eV": 1.13, "magnetic_order": "none"}, "notes_on_the_results": {"notes": ["The remaining notes are on the crystal's structure and ground state.", "Another structure of this formula, one from Alexandria in space group Imm2, lies 10 meV per atom below the crystal."]}, "run_times": {"this_property": ["HSE06 single point (6 atoms, 72 k-points): 17 s on 16 vCPUs (Intel Xeon).", "HSE06 single point with band energies (6 atoms, 36 k-points, bands at 1 k-point): 21 s on 16 vCPUs (Intel Xeon).", "HSE06+SOC single point with band energies (6 atoms, 36 k-points, bands at 1 k-point): 1.8 min on 16 vCPUs (Intel Xeon).", "Together these used 38 vCPU-minutes."]}}